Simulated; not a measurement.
{"formula": "Cs2NaMnF6", "space_group": "C2/m", "property": "electric field gradients and quadrupole couplings", "method": {"name": "r²SCAN+U (U = 1.7 eV on Mn)", "program": "dft", "known_error": "In our tests on 74 crystals, none a known magnet or with a U, 83 quadrupole couplings lay typically 10% from the measured ones, but small ones can be far off, and in four salts with nearly degenerate d orbitals Fe's Mössbauer splittings were mostly 1.6 to 3 times too large."}, "notes": ["The gradients are for atoms at rest. Vzz is the tensor's principal value of largest size. A coupling is the size of eQVzz/h, for the isotope's tabulated quadrupole moment Q (Stone, IAEA, INDC(NDS)-0833, 2021). A site's number counts its element's sites in the structure's order.", "The gradients are those of the magnetic state, whose order, uneven filling of the orbitals or slight distortion can give a site a gradient or an asymmetry that the structure's symmetry forbids. Where it makes a site's atoms differ, the largest is given. An NQR line leaves out the hyperfine field of that order, which would split it.", "The remaining notes are on the crystal's structure and ground state.", "In our tests on five chlorides and bromides, the gap in r²SCAN with a U was up to 1.5 eV too narrow. We have tested no fluoride, whose gap may be several eV too narrow.", "r²SCAN+U can choose the wrong magnetic order, or give one to a crystal that really has none.", "With a U, an order of the d orbitals can distort a crystal far more than it really does."], "caution": "The crystal's structure or ground state is in some doubt; see the notes after the results.", "values": {"sites": {"Cs1": {"Vzz_1e21_V_per_m2": -1.84, "asymmetry": 0.42, "isotope": "133Cs", "quadrupole_coupling_size_MHz": 0.153, "highest_NQR_line_MHz": 0.032}, "Cs2": {"Vzz_1e21_V_per_m2": 4.65, "asymmetry": 0.01, "isotope": "133Cs", "quadrupole_coupling_size_MHz": 0.385, "highest_NQR_line_MHz": 0.083}, "Na": {"Vzz_1e21_V_per_m2": -0.76, "asymmetry": 0.09, "Vzz_axis": "towards a neighbouring F", "isotope": "23Na", "quadrupole_coupling_size_MHz": 1.92, "highest_NQR_line_MHz": 0.959}, "Mn1": {"Vzz_1e21_V_per_m2": -8.78, "asymmetry": 0.06, "isotope": "55Mn", "quadrupole_coupling_size_MHz": 70.1, "highest_NQR_line_MHz": 21.0}, "Mn2": {"Vzz_1e21_V_per_m2": -8.91, "asymmetry": 0.1, "isotope": "55Mn", "quadrupole_coupling_size_MHz": 71.1, "highest_NQR_line_MHz": 21.3}, "F1": {"Vzz_1e21_V_per_m2": 4.37, "asymmetry": 0.03}, "F2": {"Vzz_1e21_V_per_m2": 3.8, "asymmetry": 0.27}, "F3": {"Vzz_1e21_V_per_m2": 9.8, "asymmetry": 0.03}, "F4": {"Vzz_1e21_V_per_m2": 9.33, "asymmetry": 0.1}}}, "structure": {"cell": {"a": 11.012, "b": 6.161, "c": 10.757, "beta": 109.4}, "sites": [["Cs", "4i", 0.1358, 0, 0.383], ["Cs", "4i", 0.2778, 0, 0.8484], ["Na", "4i", 0.4114, 0, 0.2107], ["Mn", "2a", 0, 0, 0], ["Mn", "2d", 0, 0.5, 0.5], ["F", "4i", 0.1986, 0, 0.112], ["F", "4i", 0.3894, 0, 0.6253], ["F", "8j", 0.032, 0.2166, 0.8921], ["F", "8j", 0.1021, 0.2878, 0.6116]], "relaxed_in": "r²SCAN+U (U = 1.7 eV on Mn)", "starting_structure": "a calculated one from the Materials Project"}, "ground_state": {"method": "r²SCAN+U", "program": "dft", "energy_above_hull_meV_per_atom": 0, "magnetic_order": "ferromagnetic", "kind_of_order_is_decided_in_this_method": false}, "notes_on_the_results": {"notes": ["The remaining notes are on the crystal's structure and ground state.", "The crystal's relaxation began in space group R-3m with 20 atoms in the primitive cell, and didn't keep that symmetry.", "The magnetic order is undecided, since the lowest states are too close to rank with confidence.", "The electrons with a U may settle in several states, and this is the lowest that a search found in this cell."]}, "run_times": {"this_property": ["r²SCAN+U single point with electric field gradients (20 atoms, 108 k-points, spin-polarised): 38 s on 16 vCPUs (AMD EPYC)."]}}